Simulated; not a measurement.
{"formula": "C13H9FO3", "space_group": "P-1", "property": "relaxed structure and formation energy", "method": {"name": "r²SCAN+rVV10", "program": "dft", "known_error": "On molecular and organic crystals with hydrogen in our tests, none with a Hubbard U, it put 14 formation energies 0.1 eV per atom below their measured enthalpies, and made volumes 5% too small, on average. Its competing phases and elements may have used any of our builds. Put on one zero, their energies agreed within 0.13 meV per atom in nine of ten, but about one magnetic run in fifty ended in another state."}, "notes": ["The hull is built from a list of measured and predicted phases of these elements, in the same method. Most of those were relaxed by a learned potential and then loosely by DFT, which in a few left the potential's cell as it was.", "The formation energy leaves out zero-point energy, which matters with so much hydrogen.", "The cohesive energy is relative to free atoms, and not to free molecules.", "An organic compound can lie far above the hull and still keep, since its bonds change only over high barriers.", "The groups are judged by their atoms' distances, and leave out bonds to metals.", "A label such as C1 counts that element's sites, in the structure's order.", "The formation energy is relative to graphite, H₂ molecules, O₂ molecules and F₂ molecules.", "Our list of phases has no other structure of this formula, so none was compared.", "In a crystal of molecules, the gap in r²SCAN+rVV10 was typically 35 to 45% narrower than by G₀W₀ in our tests."], "values": {"formation_energy_eV_per_atom": -0.297, "energy_above_hull_meV_per_atom": 236, "cohesive_energy_eV_per_atom": 5.32, "band_gap_eV": 3.24, "gap_is_direct": false, "least_direct_gap_eV": 3.34, "density_g_per_cm3": 1.53, "volume_Å3_per_atom": 9.68, "magnetic_order": "none", "covalent_groups_of_non_metals_per_formula_unit": {"C13H9FO3": 1}, "dimensions_of_bonding": 0, "is_polar": false, "nearest_neighbours_Å": {"H–O": 1.02, "C–H": 1.08, "C–O": 1.24, "C–F": 1.36, "C–C": 1.38}, "neighbours": {"C1, C3, C4, C6, C7, C8, C11 and C13": "1 H at 1.08 Å and 2 C at 1.38 to 1.40 Å (C–C–C 118 to 121°)", "C2 and C10": "1 O at 1.37 to 1.39 Å and 2 C at 1.38 to 1.40 Å", "C5": "3 C (2 at 1.40 and 1 at 1.47 Å)", "C9": "2 O at 1.24 and 1.32 Å (123° apart) and 1 C at 1.47 Å", "C12": "1 F at 1.36 Å and 2 C at 1.38 Å", "H1, H2, H3, H4, H5, H6, H7 and H8": "1 C at 1.08 Å", "H9": "1 O at 1.02 Å, facing 1 O at 1.56 Å (O–H···O 175°)", "O1": "2 C at 1.37 and 1.39 Å (119° apart)", "O2": "1 C at 1.24 Å", "O3": "1 H at 1.02 Å and 1 C at 1.32 Å", "F": "1 C at 1.36 Å"}, "lowest_mixture_of_other_formulas": [{"formula": "C", "share_of_atoms": 0.481}, {"formula": "H2O", "space_group": "R-3", "share_of_atoms": 0.231, "formation_energy_eV_per_atom": -1.067, "structure_is_from": "the Materials Project"}, {"formula": "(H3O)F", "space_group": "Pnma", "share_of_atoms": 0.192, "formation_energy_eV_per_atom": -1.363, "structure_is_from": "the Materials Project"}, {"formula": "CH4", "space_group": "I-43m", "share_of_atoms": 0.096, "formation_energy_eV_per_atom": -0.258, "structure_is_from": "the Materials Project"}], "energy_above_that_mixture_meV_per_atom": 236}, "structure": {"cell": {"a": 5.707, "b": 7.746, "c": 11.906, "alpha": 91.19, "beta": 97.84, "gamma": 104.77}, "sites": [["C", "2i", 0.014, 0.3426, 0.3224], ["C", "2i", 0.0919, 0.6543, 0.2864], ["C", "2i", 0.0973, 0.3295, 0.6548], ["C", "2i", 0.1497, 0.4906, 0.2756], ["C", "2i", 0.1815, 0.6444, 0.6216], ["C", "2i", 0.2291, 0.6969, 0.0554], ["C", "2i", 0.2346, 0.4789, 0.6104], ["C", "2i", 0.2789, 0.1134, 0.9237], ["C", "2i", 0.3196, 0.8015, 0.57], ["C", "2i", 0.3474, 0.7945, 0.1557], ["C", "2i", 0.3585, 0.6912, 0.9653], ["C", "2i", 0.3979, 0.2136, 0.0219], ["C", "2i", 0.4093, 0.1095, 0.8337], ["H", "2i", 0.0612, 0.2161, 0.3169], ["H", "2i", 0.0365, 0.6284, 0.0479], ["H", "2i", 0.0889, 0.039, 0.9171], ["H", "2i", 0.1316, 0.1996, 0.6434], ["H", "2i", 0.2998, 0.4798, 0.2319], ["H", "2i", 0.2716, 0.6186, 0.8854], ["H", "2i", 0.3239, 0.0321, 0.7553], ["H", "2i", 0.3817, 0.4661, 0.5652], ["H", "2i", 0.4075, 0.1091, 0.5104], ["O", "2i", 0.2205, 0.8078, 0.2454], ["O", "2i", 0.2626, 0.9454, 0.5692], ["O", "2i", 0.4927, 0.2224, 0.4755], ["F", "2i", 0.2723, 0.2164, 0.1104]], "relaxed_in": "r²SCAN+rVV10", "before_relaxation": {"source": "a measured one from the Crystallography Open Database", "space_group": "P-1", "cell": {"a": 5.885, "b": 7.853, "c": 12.025, "alpha": 91.8, "beta": 96.32, "gamma": 106.03}, "sites": [["C", "2i", 0.0121, 0.3464, 0.3232], ["C", "2i", 0.0879, 0.6538, 0.2846], ["C", "2i", 0.0982, 0.3311, 0.6572], ["C", "2i", 0.1459, 0.4936, 0.275], ["C", "2i", 0.1796, 0.642, 0.6211], ["C", "2i", 0.2293, 0.7006, 0.0527], ["C", "2i", 0.2333, 0.4794, 0.6111], ["C", "2i", 0.2857, 0.1191, 0.9231], ["C", "2i", 0.3184, 0.7996, 0.5695], ["C", "2i", 0.3431, 0.7934, 0.1532], ["C", "2i", 0.3601, 0.6954, 0.964], ["C", "2i", 0.4002, 0.2141, 0.0214], ["C", "2i", 0.4175, 0.1158, 0.8342], ["H", "2i", 0.051, 0.2356, 0.3193], ["H", "2i", 0.061, 0.6429, 0.0446], ["H", "2i", 0.117, 0.0563, 0.9162], ["H", "2i", 0.134, 0.22, 0.6499], ["H", "2i", 0.279, 0.4852, 0.2355], ["H", "2i", 0.287, 0.634, 0.8911], ["H", "2i", 0.347, 0.0484, 0.7628], ["H", "2i", 0.366, 0.4725, 0.5719], ["H", "2i", 0.422, 0.12, 0.5074], ["O", "2i", 0.2138, 0.8079, 0.242], ["O", "2i", 0.2634, 0.9405, 0.5692], ["O", "2i", 0.4969, 0.222, 0.4754], ["F", "2i", 0.2721, 0.2165, 0.1088]]}}, "measured": ["Measured at 100 K: a = 5.885 Å, b = 7.853 Å, c = 12.025 Å, α = 91.80°, β = 96.32° and γ = 106.03° (Fun et al., Acta Crystallographica E, 2009; COD 2222905). The relaxed volume is 5.0% smaller. In the measured cell, the relaxed fractional coordinates put every atom but H within 0.06 Å of its measured place, and every H within 0.19 Å. A measured place of H is often rough, above all where it was found with X-rays, which hardly see H and put it too near the atom that it is bonded to."], "notes_on_the_results": {"notes": ["DFT reaches this structure both by itself and after a learned potential has taken the relaxation's first steps. No distortion of lower symmetry was looked for, except any that an order of spins or orbitals brings, so the crystal may be unstable against one.", "The strongest bonds, judged by their lengths, form separate C₁₃H₉O₃F groups, and the shortest contact between those is H–O at 1.56 Å. Between atoms other than H it is O–O at 2.58 Å.", "No moments survive from a start with parallel spins.", "The band gap is indirect, from the zone-boundary point k = (0, 0.5, −0.5) to the zone-boundary point k = (0.5, 0, −0.5). The least direct gap lies at the zone-boundary point k = (0.5, 0, −0.5). Here k is in the reciprocal axes of the conventional cell."]}, "run_times": {"relaxation_and_ground_state": ["The learned potential PET-MAD, first guess at the structure, which DFT may not use (52 atoms): 64 s on 4 vCPUs (AMD EPYC).", "r²SCAN+rVV10 single point, 2 runs (52 atoms, 18 k-points, spin-polarised): 11 s each on 16 vCPUs (AMD EPYC).", "r²SCAN+rVV10 relaxation, 4 runs (52 atoms): from 11 s (24 k-points, 2 steps) to 33 s (18 k-points, 16 steps) on 16 vCPUs, summing to 85 s.", "r²SCAN+rVV10 single point with band energies, 3 runs (52 atoms, 24 k-points): from 8 s (bands at 15 k-points) to 16 s (bands at 114 k-points) on 16 vCPUs (AMD EPYC), summing to 39 s.", "Together these used 43 vCPU-minutes."]}}